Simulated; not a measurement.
{"formula": "BaTaV2O8", "space_group": "P1", "property": "band gap and magnetic moments under pressure", "method": {"name": "r²SCAN+U (U = 1 eV on V), from cells of slightly less and more volume with the shape and atoms relaxed, at 0 K", "program": "dft", "known_error": "In our tests of r²SCAN on nine mostly stiff crystals without moments, the gap's dE/d ln V was on average 1.0 eV from the measured one and its dE/dP 7 meV per GPa, though a soft crystal's error per GPa can be many times that, and those tests say nothing of a magnet's slopes."}, "notes": ["The slopes leave out spin–orbit coupling, which can change them.", "The remaining notes are on the crystal's structure and ground state.", "r²SCAN+U can choose the wrong magnetic order, or give one to a crystal that really has none.", "A U can give moments to a compound with one d electron that really has none, as it does the metal SrVO₃, and VO₂, whose ions really pair.", "With a U, an order of the d orbitals can distort a crystal far more than it really does."], "caution": "The crystal's structure or ground state is in some doubt; see the notes after the results.", "values": {"gap_slope_with_pressure_meV_per_GPa": null, "gap_slope_with_log_volume_eV": null, "least_direct_gap_slope_with_log_volume_eV": null, "log_moment_slope_with_log_volume": null, "hydrostatic_bulk_modulus_GPa": null}, "structure": {"cell": {"a": 5.544, "b": 5.61, "c": 7.212, "alpha": 89.59, "beta": 89.69, "gamma": 60.72}, "sites": [["Ba", "1a", 0, 0, 0], ["Ta", "1a", 0.9936, 0.9808, 0.4941], ["V", "1a", 0.3281, 0.3193, 0.2486], ["V", "1a", 0.6627, 0.6399, 0.7483], ["O", "1a", 0.1577, 0.1375, 0.3424], ["O", "1a", 0.1598, 0.6586, 0.3387], ["O", "1a", 0.3214, 0.8174, 0.6763], ["O", "1a", 0.3298, 0.278, 0.0215], ["O", "1a", 0.6605, 0.6214, 0.9756], ["O", "1a", 0.6774, 0.123, 0.3401], ["O", "1a", 0.8305, 0.303, 0.6701], ["O", "1a", 0.8384, 0.8119, 0.6832]], "relaxed_in": "r²SCAN+U (U = 1 eV on V)", "starting_structure": "a calculated one from the Alexandria database"}, "ground_state": {"method": "r²SCAN+U", "program": "dft", "energy_above_hull_meV_per_atom": 70, "band_gap_eV": 0.66, "band_gap_with_spin_orbit_eV": 0.65, "magnetic_order": "antiferromagnetic", "kind_of_order_is_decided_in_this_method": false}, "notes_on_the_results": {"notes": ["Under pressure the cell shears or folds, by up to 7.7%, so no slope is given.", "The remaining notes are on the crystal's structure and ground state.", "The crystal's relaxation began in space group P-3m1 with 12 atoms in the primitive cell, and didn't keep that symmetry.", "Against the structure on which the magnetic orders were first compared, the lowest one's relaxation strains the crystal by up to 1.3% and shifts atoms by up to 0.20 Å."]}, "run_times": {"this_property": ["r²SCAN+U relaxation in a fixed cell, 9 runs (24 atoms, 96 k-points, spin-polarised): from 37 s (1 step) to 5.3 min (12 steps) on 16 vCPUs, summing to 30 min."]}}